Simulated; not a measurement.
{"formula": "K2PdTeSe", "space_group": "Imm2", "property": "refractive index and optical absorption", "method": {"name": "r²SCAN+rVV10 by independent particles, moved to HSE06's gap, without excitons, local fields, phonons or spin–orbit coupling", "program": "dft", "known_error": "In our tests on 54 crystals with direct gaps over 1.2 eV, it missed the refractive index measured below the gap by 3% on average, while Abbe numbers were about a quarter too high, and absorption near the edge was often only half the measured."}, "notes": ["If p, d or f levels of Te form a band edge, spin–orbit coupling mixes them, which can brighten a weak or forbidden transition, though not one that parity forbids, and can shrink the spread between polarisations.", "The onsets share the error of HSE06's gap. In our tests on nine compounds of Pd, Pt or Ir without moments, none an oxide, fluoride or chloride, HSE06 missed the measured gap by 0.3 eV on average, either way.", "Coordinates of k are in the reciprocal axes of the conventional cell.", "The remaining notes are on the crystal's structure and ground state.", "Without spin–orbit coupling, a narrow gap in r²SCAN+rVV10 of a compound of Sb, Te, Hg or Tl can be too wide as well as too narrow.", "With spin–orbit coupling a gap in r²SCAN+rVV10 is usually too narrow, so it needn't be nearer the real one than the gap without."], "caution": "Some of these results are doubtful; see the notes after them.", "structure": {"cell": {"a": 3.868, "b": 9.914, "c": 7.62}, "sites": [["K", "4d", 0, 0.1971, 0], ["Pd", "2a", 0, 0, 0.4733], ["Te", "2b", 0, 0.5, 0.2066], ["Se", "2b", 0, 0.5, 0.7603]], "relaxed_in": "r²SCAN+rVV10", "starting_structure": "a calculated one from the Open Quantum Materials Database"}, "values": {"refractive_index_at_long_wavelengths": 2.54, "electronic_permittivity": 6.45, "refractive_index_at_589_nm": 3.14, "refractive_index_at_589_nm_by_polarisation": {"along a": 3.88, "along b": 2.15, "along c": 3.13}, "birefringence_at_long_wavelengths": 0.911, "birefringence_at_589_nm": 1.731, "abbe_number": null, "onset_of_direct_absorption_at_1_per_μm_eV": 2.25, "onset_above_band_gap_eV": 0.99, "onset_of_direct_absorption_at_10_per_μm_eV": 2.42, "direct_absorption_at_589_nm_per_μm": 0, "efficiency_of_an_ideal_solar_cell_0.5_μm_thick_by_direct_absorption_percent": 8.4}, "ground_state": {"method": "r²SCAN+rVV10", "program": "dft", "energy_above_hull_meV_per_atom": 14, "magnetic_order": "none"}, "notes_on_the_results": {"notes": ["Every transition is moved up by 0.71 eV, which makes the least direct gap 2.12 eV, as in HSE06. The band gap in HSE06 is 1.26 eV, and without phonons nothing is absorbed between the two.", "The transition across r²SCAN+rVV10's least direct gap, at a point near k = (0.25, 0, 0.51), is weak: its Kane energy 2|p|²/m is 0.02 eV, as a mean over polarisations (0.00 along a, 0.05 along b and 0.00 along c). The first transition at that point whose mean Kane energy is 1 eV or more lies 0.84 eV higher.", "Some polarisation reaches 1 per μm at 2.19 eV, and each has done so by 2.26 eV. But they don't all reach it at once until 2.43 eV. By axis, it is first reached at 2.26 eV along a, 2.19 eV along b and 2.23 eV along c.", "Up to 9 eV, the mean ε₂, smoothed by 0.1 eV, has peaks of 11 at 2.6 eV, 7.7 at 3.0 eV and 5.7 at 6.1 eV.", "The mean index rises by 1.1761 from 656 to 486 nm, for an Abbe number of 1.8, which doesn't count, since the crystal absorbs at or near those wavelengths.", "Sunlight (AM1.5G) offers 37.3 mA/cm² above the band gap of 1.26 eV, of which a film 500 nm thick on a mirror, with no reflection at its front, absorbs 9.9 by direct transitions. With only the radiative loss of a perfect absorber with that gap, a film's efficiency would be 8.4%. With so indirect a gap a real film also absorbs with a phonon's help, as silicon does, and could be far more efficient.", "Spin–orbit coupling, which is left out, narrows the least direct gap by 0.10 eV, and may move the onsets by as much. The absorption at 589 nm could then be much stronger."]}, "run_times": {"this_property": ["HSE06 single point with band energies (5 atoms, 135 k-points, bands at 9 k-points): 22 s on 16 vCPUs (AMD EPYC).", "r²SCAN+rVV10 single point with independent-particle optics (5 atoms, 135 k-points, 66 bands, k·p interpolation between the k-points): 19 s on 4 vCPUs (AMD EPYC).", "r²SCAN+rVV10 single point with independent-particle optics (5 atoms, 135 k-points, 1 k-point for the optics, 14 empty bands): 11 s on 4 vCPUs (AMD EPYC).", "Together these used 7.9 vCPU-minutes."]}}